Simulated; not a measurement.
{"formula": "Th2Zn17", "space_group": "R-3m", "property": "Seebeck coefficient against doping and temperature", "of": {"carriers": "electrons"}, "method": {"name": "Boltzmann equation at a constant relaxation time, on r²SCAN's bands with spin–orbit coupling", "program": "The DFT code and BoltzTraP2 26.3.1", "known_error": "In our tests on six undoped semimetals at 300 K, it had the wrong sign in four, and missed the measured coefficients by 9 to 177 μV/K. In later tests with the DFT code on ScAs and WSi₂, whose bands overlap by over 1 eV, it had the right signs, and missed their small coefficients by up to 7 μV/K. Our only test on a doped crystal whose bands overlap by over 0.1 eV in r²SCAN was Cu₃SbSe₄, which is really a semiconductor, and there it missed measured coefficients by up to 340 μV/K."}, "notes": ["Each mass is that of one parabolic band with as many electrons and the same conductivity or Seebeck coefficient. Those are of the electrons alone, and count the undoped crystal's own among them.", "The values without an axis are for grains of all orientations side by side.", "While one sign of carrier conducts, the coefficient depends on how the relaxation time changes with energy, and not on its length. The second set of values has scattering in proportion to the density of states, which in doped crystals missed measurements by more, nearly always falling short, and sometimes had the wrong sign. Among undoped semimetals it had the measured sign in CoSi, NbP, NbAs, TaAs and ScAs, but on r²SCAN's bands not in Fe₂VAl.", "Doping only moves the Fermi level in the static crystal's bands, which is crude at 10²¹ per cm³. Phonon drag and polarons are left out, and whether the crystal can be so doped or so heated isn't calculated."], "caution": "Some of these results are doubtful; see the notes after them.", "values": {"seebeck_coefficient_microvolt_per_K": null}, "structure": {"cell": {"a": 8.959, "c": 13.078}, "sites": [["Th", "6c", 0, 0, 0.3377], ["Zn", "6c", 0, 0, 0.0983], ["Zn", "9d", 0.5, 0, 0.5], ["Zn", "18f", 0.2904, 0, 0], ["Zn", "18h", 0.1636, 0.8364, 0.487]], "relaxed_in": "r²SCAN", "starting_structure": "a calculated one from the Materials Project"}, "ground_state": {"method": "r²SCAN", "program": "dft", "energy_above_hull_meV_per_atom": 0, "magnetic_order": "none"}, "notes_on_the_results": {"notes": ["The interpolation misses further points by about 13 meV, which is more than our check allows. So the figures are only a guide, and aren't counted as this crystal's values.", "The undoped crystal's own electrons and holes change the coefficient by 10 μV/K or more up to 10²¹ per cm³ at 300 K, up to 10²¹ at 600 K and up to 10²¹ at 900 K, and the second set's often at heavier doping and lower temperature too. Those values, of which some even have their sign reversed, hang on the overlap, and on giving electrons and holes the same relaxation time. r²SCAN can close a real gap.", "The bands have an overlap of 0.95 eV, against an overlap of 0.95 eV without spin–orbit coupling. A narrow gap or an overlap can change much with the method, and these results with it. r²SCAN puts empty f bands too low and filled ones too high, so these results would be unreliable if the narrow f bands of Th lay near a band edge, which this calculation doesn't tell.", "Within 0.3 eV of their bottom, the conduction bands have minima at a point near k = (0.43, 0.13, 0.5) (6 valleys), at a point near k = (0.4, 0, 0.5) (6 valleys), at a point near k = (0.18, 0.17, 0.02) (6 valleys, 0.10 eV higher), at a point near k = (0, 0.3, 0.2) (6 valleys, 0.13 eV higher) and further off at other points. Here k is in the reciprocal axes of the conventional cell. Valleys with a barrier of under 15 meV between them count as one.", "BoltzTraP2 interpolated the bands from 697 k-points that symmetry leaves distinct, and misses further points in and around the overlap by about 13 meV.", "If the real crystal has a gap, even HSE06 may leave it too narrow or closed, since the structure was relaxed without one, which can move the bonds that set it.", "The undoped values hang on the overlap, and the coefficient above all on the assumption that electrons and holes have the same relaxation time. At 300 K the two sets disagree even in its sign, so the bands alone don't settle it.", "The highest power factor is sought among the dopings of 10¹⁷ to 10²¹ per cm³ that give the coefficient the carriers' own sign, and leave the Fermi level within 0.5 eV of the overlap. At 300 K it is still rising at one of those limits. At 600 and 900 K there is no such doping. At 300 K its coefficient is under 100 μV/K in size, so the carriers' own conduction of heat would leave a poor thermoelectric."]}, "run_times": {"this_property": ["r²SCAN+SOC single point with band energies, 7 runs (19 atoms, 175 k-points): from 41 s (bands at 26 k-points) to 3.6 min (bands at 132 k-points) on 16 vCPUs, summing to 15 min.", "BoltzTraP2, band interpolation and Boltzmann transport (19 atoms, 17 bands, 697 irreducible k-points): 19 s on 4 vCPUs (AMD EPYC).", "BoltzTraP2, band interpolation and search for valleys (19 atoms, 17 bands, 697 irreducible k-points): 14 s on 4 vCPUs (AMD EPYC).", "Together these used 4.0 vCPU-hours."]}}